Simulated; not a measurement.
{"formula": "ZrO2", "space_group": "Fm-3m", "property": "relaxed structure and ground state", "method": {"name": "r²SCANh", "program": "dft", "in_general": "The crystal is relaxed with density functional theory in a plane-wave PAW code, using r²SCANh, a hybrid of r²SCAN with a tenth of exact exchange, with spin. DFT starts from a learned potential's guess (PET-MAD or PET-OMat) where that lies near the starting structure, and from the starting structure too where the guess goes far. A few collinear magnetic orders are tried wherever a moment survives, and the relaxation keeps the starting symmetry unless such an order lowers it. All this is at 0 K, for perfectly ordered crystals, without zero-point energy, spin–orbit coupling, a Hubbard U or long-range dispersion forces. Here r²SCAN relaxes each crystal first and searches its magnetic orders. r²SCANh then relaxes it again on a coarser k-mesh, and its energy is corrected to the usual mesh by the change that r²SCAN shows between the two. That leaves an error of about 2 meV per atom in an insulator, and up to 20 in a metal. Where both functionals give a crystal no moments and a gap of over 0.15 eV, and r²SCAN shows that the coarser mesh displaces its structure, that is corrected in the same way.", "caveats": ["Pure ZrO₂ is cubic only when very hot. Cubic crystals measured at room temperature usually hold Y or Ca, with O vacancies. This is the pure oxide."]}, "structure": {"cell": {"a": 5.077}, "sites": [["Zr", "4a", 0, 0, 0], ["O", "8c", 0.25, 0.25, 0.25]], "relaxed_in": "r²SCANh", "starting_structure": "a measured one from the Crystallography Open Database", "before_relaxation": {"space_group": "Fm-3m", "cell": {"a": 5.09}, "sites": [["Zr", "4a", 0, 0, 0], ["O", "8c", 0.25, 0.25, 0.25]]}}, "values": {"volume_Å3_per_atom": 10.91, "density_g_per_cm3": 6.25, "formation_energy_eV_per_atom": -3.725, "band_gap_eV": 4.79, "least_direct_gap_eV": 5.18, "magnetic_order": "none"}, "measured": ["Measured at an unlisted temperature: a = 5.090 Å (Katz, Journal of the American Ceramic Society 54, 531, 1971; COD 1521753). The relaxed volume is 0.8% smaller."], "notes_on_the_results": {"notes": ["Relaxed ZrO₂: space group Fm-3m, 3 atoms in the primitive cell, 10.91 Å³ per atom, 6.25 g/cm³", "Neighbours: Zr has 8 O at 2.20 Å [ZrO₈ cube]. O has 4 Zr at 2.20 Å. The shortest Zr–Zr distance is 3.59 Å.", "Formation energy: −3.725 eV per atom, from ω-Zr (space group P6/mmm; r²SCANh puts this form 13 meV per atom lower than hcp Zr) and O₂ molecules.", "Magnetism: no moments.", "r²SCAN had relaxed the crystal to 10.99 Å³ per atom.", "Band gap (r²SCANh): 4.79 eV, indirect, from X to Γ. The least direct gap is 5.18 eV, at X. On this structure r²SCAN's gap is 3.91 eV, and its least direct gap is 4.32 eV."]}, "run_times": {"this_calculation": ["r²SCAN single point, 4 runs (3 atoms): from 2 s (7×7×7 k-mesh, spin-polarised) to 2 s (5×5×5 k-mesh) on 4 vCPUs (Intel Xeon), summing to 8 s.", "r²SCAN relaxation (3 atoms, 7×7×7 k-mesh, 4 steps): 2 s on 4 vCPUs (Intel Xeon 6975P-C).", "r²SCANh relaxation (3 atoms, 5×5×5 k-mesh, 4 steps): 8 s on 16 vCPUs (Intel Xeon).", "r²SCAN single point with band energies, 2 runs (3 atoms, 7×7×7 k-mesh): 2 s (bands at 5 k-points) and 4 s (bands at 73 k-points) on 4 vCPUs.", "r²SCANh single point with band energies (3 atoms, 6×6×6 k-mesh, bands at 2 k-points): 11 s on 16 vCPUs (Intel Xeon).", "Together these used 6.1 vCPU-minutes."]}}